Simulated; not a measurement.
{"formula": "GdLu3S6", "space_group": "P2_1/m", "property": "Mössbauer parameters", "of": {"nucleus": "155Gd"}, "method": {"name": "r²SCAN", "program": "dft", "known_error": "In our tests its isomer shifts missed 17 measured ones by 0.02 mm/s on average, of a range of 0.7."}, "notes": ["The parameters are for atoms at rest. Velocities are for the γ ray of 86.5 keV. The coupling is eQVzz, for the ground level's tabulated quadrupole moment Q of +1270 mb (Stone, IAEA, INDC(NDS)-0833, 2021).", "The isomer shift is against a source in SmPd₃, from the density at the nucleus by a straight line that is fitted to the measured shifts of 17 sites. Thirteen of those sites are in closely related silicides, and none is in an oxide. In our tests on three metals, Vzz was 0.4 to 1.6 times the measured one.", "Spin–orbit coupling is left out, which can move the gradients at and beside Gd and Lu. In our tests it moved some heavy elements' by next to nothing, and Bi's in Bi₂Se₃ by over half.", "The gradients are those of the magnetic state, whose order, uneven filling of the orbitals or slight distortion can give a site a gradient or an asymmetry that the structure's symmetry forbids.", "Where the asymmetry is near 1, the signs and Vzz's axis say little.", "The remaining notes are on the crystal's structure and ground state.", "The gap in r²SCAN is typically 20 to 30% too narrow, by our tests.", "r²SCAN can choose the wrong magnetic order, or give one to a crystal that really has none."], "caution": "The crystal's structure or ground state is in some doubt; see the notes after the results.", "values": {"sites": {"Gd": {"isomer_shift_mm_per_s": 0.61, "quadrupole_coupling_mm_per_s": -1.4, "Vzz_1e21_V_per_m2": -3.18, "asymmetry": 0.86, "Vzz_axis": "at 83° to its shortest bond (to S)"}}}, "structure": {"cell": {"a": 10.881, "b": 3.884, "c": 11.114, "beta": 109.04}, "sites": [["Gd", "2e", 0.0472, 0.25, 0.1941], ["Lu", "2e", 0.161, 0.25, 0.5859], ["Lu", "2e", 0.4383, 0.25, 0.333], ["Lu", "2e", 0.6815, 0.25, 0.0014], ["S", "2e", 0.1153, 0.25, 0.9635], ["S", "2e", 0.3948, 0.25, 0.5602], ["S", "2e", 0.4769, 0.25, 0.1126], ["S", "2e", 0.7379, 0.25, 0.7728], ["S", "2e", 0.8038, 0.25, 0.2507], ["S", "2e", 0.9188, 0.25, 0.5945]], "relaxed_in": "r²SCAN", "starting_structure": "a measured one from the Crystallography Open Database"}, "ground_state": {"method": "r²SCAN", "program": "dft", "energy_above_hull_meV_per_atom": 3, "magnetic_order": "ferromagnetic", "kind_of_order_is_decided_in_this_method": false}, "notes_on_the_results": {"notes": ["No hyperfine field is given, since in our tests at Eu and Gd its contact part was 3 to 8 times the whole measured field.", "The remaining notes are on the crystal's structure and ground state.", "The magnetic order is undecided, since the lowest states are too close to rank with confidence.", "The gap depends on the order: in r²SCAN and on the same k-points, another state, with opposed spins and no net moment, has a gap that is 0.05 eV wider."]}, "run_times": {"this_property": ["r²SCAN single point with electric field gradients (20 atoms, 100 k-points, spin-polarised): 52 s on 16 vCPUs (AMD EPYC)."]}}